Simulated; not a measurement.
{"formula": "Ag2HgSiTeSe3", "space_group": "Cm", "property": "surface energy and band edges", "of": {"face": "(1 1 0)", "terminations": ["half a plane of Hg, with Te at 0.70 Å beneath it as cut", "half a plane of Hg, with Se at 1.10 Å beneath it as cut"]}, "method": {"name": "r²SCAN+rVV10 on a slab", "program": "dft"}, "notes": ["The cut leaves half of one plane on each side, and a face that ends in a whole plane can have very different values.", "The cut breaks 3.8 Hg–Se (2.73 to 2.80 Å), 2.5 Ag–Se (2.59 Å), 2.5 Ag–Te (2.81 Å) and 1.3 Hg–Te (2.75 Å) bonds per nm², for the two new faces together.", "The slab's two sides differ, so its energy and stress are their means, and any pair of numbers is in the order of the terminations.", "The slab is bare and stoichiometric. A learned potential (PET-OMat) chose its cut and starting positions, from which r²SCAN+rVV10 relaxed it, with its middle held.", "The values leave out spin–orbit coupling.", "The remaining notes are on the crystal's structure and ground state.", "r²SCAN+rVV10 puts Cu's and Ag's filled d levels too high, so such a compound's gap is typically 0.6 to 1.1 eV too narrow, and can close."], "caution": "Some of these results are doubtful; see the notes after them.", "values": {"mean_surface_energy_J_per_m2": null, "ionisation_energy_eV": null, "electron_affinity_eV": null}, "structure": {"cell": {"a": 8.509, "b": 8.251, "c": 7.282, "beta": 124.3}, "sites": [["Ag", "4b", 0, 0.2202, 0], ["Hg", "2a", 0.4348, 0, 0.4897], ["Si", "2a", 0.9454, 0, 0.4789], ["Te", "2a", 0.3035, 0, 0.7594], ["Se", "2a", 0.828, 0, 0.6915], ["Se", "4b", 0.3619, 0.2784, 0.2511]], "relaxed_in": "r²SCAN+rVV10", "starting_structure": "a calculated one from the Open Quantum Materials Database", "slab": {"atoms": 64, "thickness_A": 21.4, "surface_cell": {"a": 7.28, "b": 11.12, "gamma": 102.9}}}, "ground_state": {"method": "r²SCAN+rVV10", "program": "dft", "energy_above_hull_meV_per_atom": 51, "magnetic_order": "none"}, "notes_on_the_results": {"notes": ["More than 3.5 Å below the face, neighbouring atoms move 0.8 Å against each other as the slab relaxes, so it may no longer be a piece of this crystal. So its figures are unreliable, and none is given as a value.", "The remaining notes are on the crystal's structure and ground state.", "The crystal's relaxation moved far from the starting structure."], "on_the_method": {"known_error": "None applies, since it gives no value."}}, "run_times": {"this_property": ["The learned potential PET-OMat, first guess at the structure, which DFT may not use (8 atoms): 10 s on 4 vCPUs (AMD EPYC).", "The learned potential PET-OMat, screening and relaxations of candidate slabs, 4 runs (at most 128 atoms): from 88 s (1 face) to 6.7 min (13 faces) on 16 vCPUs (AMD EPYC), summing to 12 min.", "r²SCAN+rVV10 single point, 26 runs: from 21 s (16 atoms, 84 k-points) to 4.1 min (64 atoms, 40 k-points, cell with vacuum) on 16 vCPUs, summing to 43 min.", "r²SCAN+rVV10 single point, 2 runs (8 atoms): 20 s (150 k-points) and 37 s (165 k-points) on 4 vCPUs (AMD EPYC).", "r²SCAN+rVV10 relaxation in a fixed cell, 7 runs (8 k-points, cell with vacuum): from 50 s (32 atoms, 8 steps) to 4.7 min (64 atoms, 14 steps) on 16 vCPUs (AMD EPYC), summing to 16 min.", "r²SCAN+rVV10 single point with band energies, 3 runs (cell with vacuum): from 1.9 min (48 atoms, 15 k-points, bands at 22 k-points) to 3.5 min (64 atoms, 12 k-points, bands at 17 k-points) on 16 vCPUs (AMD EPYC), summing to 8.8 min.", "r²SCAN+rVV10 single point with band energies, 2 runs (8 atoms, bands at 1 k-point): 12 s (75 k-points) and 17 s (100 k-points) on 4 vCPUs (AMD EPYC).", "HSE06 single point with band energies, 2 runs (8 atoms, 75 k-points, bands at 5 k-points): 33 to 56 s each on 16 vCPUs.", "HSE06 single point (8 atoms, 75 k-points): 77 s on 16 vCPUs (Intel Xeon).", "Together these used 22 vCPU-hours.", "These runs were for 7 cuts of its faces together."]}}